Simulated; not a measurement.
{"formula": "Mn3Ti3Te2O16", "space_group": "Cm", "property": "effective masses", "method": {"name": "r²SCAN+U without spin–orbit coupling or phonons, as the bare bands' conductivity masses, averaged over each edge's carriers at 300 K", "program": "The DFT code and BoltzTraP2 26.3.1"}, "notes": ["A carrier's mass is the harmonic mean over directions.", "The distance to the next band is the least at one k-point, among the states within 0.1 eV of the edge.", "The masses are averaged over magnetic domains.", "A density-of-states mass is that of one band with both spins which would hold as many carriers.", "The moments are held in their order, which a real crystal may have lost at 300 K. Another order, even of nearly the same energy, can halve or double a heavy mass.", "Values are capped at 50 mₑ. A heavier mass is only rough, and the interpolation's noise can make it far too light.", "These masses can depend strongly on the U, and with the same U two codes differed by a quarter in one of our tests. Real carriers in such a crystal may hop as small polarons, which are left out.", "Coordinates of k are in the reciprocal axes of the conventional cell.", "The remaining notes are on the crystal's structure and ground state.", "In our tests on oxides, the gap in r²SCAN with a U missed measured ones by 0.5 eV on average, and was about as often too wide as too narrow.", "r²SCAN+U can choose the wrong magnetic order, or give one to a crystal that really has none."], "caution": "Some of these results are doubtful; see the notes after them.", "structure": {"cell": {"a": 10.708, "b": 5.922, "c": 9.16, "beta": 92.87}, "sites": [["Mn", "2a", 0, 0, 0], ["Mn", "4b", 0.0776, 0.2544, 0.4951], ["Ti", "2a", 0.3291, 0, 0.5078], ["Ti", "4b", 0.2554, 0.2511, -0.0019], ["Te", "2a", 0.5016, 0, 0.7784], ["Te", "2a", 0.835, 0, 0.2799], ["O", "2a", -0.0052, 0, 0.3863], ["O", "2a", 0.1651, 0, 0.5818], ["O", "2a", 0.1813, 0, 0.0856], ["O", "2a", 0.3525, 0, 0.9006], ["O", "2a", 0.4906, 0, 0.4034], ["O", "2a", 0.6328, 0, 0.6325], ["O", "2a", 0.6935, 0, 0.1349], ["O", "2a", 0.8156, 0, 0.8937], ["O", "4b", 0.0848, 0.2693, 0.8887], ["O", "4b", 0.2649, 0.2675, 0.3955], ["O", "4b", 0.3941, 0.2787, 0.1442], ["O", "4b", 0.4166, 0.2104, 0.646]], "relaxed_in": "r²SCAN+U (U = 1.7 eV on Mn and 1.4 eV on Ti)", "starting_structure": "a calculated one from the Materials Project"}, "values": {"electron_mass_mₑ": 6.1, "electron_masses_by_direction_mₑ": {"along a": 3.5, "along b": 6.1, "normal to the ab plane": 27}, "electron_density_of_states_mass_mₑ": 8.3, "effective_density_of_conduction_states_at_300_K_per_cm3": 6e+20, "conduction_bottom_at": "near k = (0, 0.29, 0.13)", "distance_to_the_next_conduction_band_of_its_spin_eV": 0.66, "distance_to_the_conduction_bottom_of_the_other_spin_eV": 0.01, "hole_mass_mₑ": 5.7, "hole_masses_by_direction_mₑ": {"along b": 3.4, "along a": 4.5, "normal to the ab plane": "over 50"}, "hole_density_of_states_mass_mₑ": 5.7, "effective_density_of_valence_states_at_300_K_per_cm3": 3.4e+20, "valence_top_at": "zone-boundary point k = (0.5, 0.5, 0)", "distance_to_the_next_valence_band_of_its_spin_eV": 0.43, "distance_to_the_valence_top_of_the_other_spin_eV": 1.16}, "ground_state": {"method": "r²SCAN+U", "program": "dft", "energy_above_hull_meV_per_atom": 110, "magnetic_order": "ferrimagnetic", "kind_of_order_is_decided_in_this_method": false}, "notes_on_the_results": {"notes": ["Holes, whose edge lies at the zone-boundary point k = (0.5, 0.5, 0): 3.35 mₑ along b, 4.52 along a and 300 normal to the ab plane, with a harmonic mean of 5.73. Their density-of-states mass, that of one band with both spins which would hold as many carriers as all their valleys do, is 5.68 mₑ. At the edge's own wavevector, the next band of its spin lies 0.75 eV lower. Among the states within 0.1 eV of the edge, that vertical distance falls to about 0.43 eV. The other spin's edge lies about 1.16 eV lower.", "HSE06 puts the conduction bottom at Γ, so the electrons' masses may differ from these.", "HSE06 puts the valence top at zone-boundary point k = (0.5, 0.5, −0.5), so the holes' masses may differ from these.", "The gap of these bands, 0.61 eV, is well under HSE06's, 1.71, but HSE06 can overstate the gaps of such compounds, so either may be the nearer.", "The remaining notes are on the crystal's structure and ground state.", "The magnetic order is undecided, since most of the net moment is that of Mn spins, alone or in chains or layers, on which the other spins' couplings largely cancel, and no order was obtained that differs only in that these alternate."], "on_the_method": {"known_error": "We have no test on magnets or on bands as narrow as its electrons' and holes', whose masses depend strongly on the functional and the U, and whose real carriers often hop as small polarons."}}, "run_times": {"this_property": ["r²SCAN+U single point with band energies, 5 runs (24 atoms, 128 k-points, spin-polarised): from 44 s (bands at 1 k-point) to 3.3 min (bands at 320 k-points) on 16 vCPUs (AMD EPYC), summing to 11 min.", "BoltzTraP2, band interpolation and Boltzmann transport (24 atoms, 4 bands, 359 irreducible k-points): 3 s on 4 vCPUs (AMD EPYC).", "Together these used 2.9 vCPU-hours."]}}